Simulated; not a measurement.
{"material": "ScPt₃ on In₂AsP(001)", "family": "metallic compounds on III–V and II–VI semiconductors", "design": {"semiconductor": "In2AsP", "face": "(001)", "contact": "ScPt3"}, "name": "ScPt₃ on In₂AsP(001)", "semiconductor": "In2AsP", "semiconductor_face": "(001)", "contact": "ScPt3", "contact_structure": "relaxed from COD 1523300", "contact_space_group": "Pm-3m", "spin": "none, so any magnetic order is left out", "terminating_element": null, "segregated_element": null, "method": "Periodic cells of alternating semiconductor and contact, each with two interfaces and its own orientation of the contact, which takes the strain. The learned potential PET-MAD chose each cell's endings and arrangement. Our DFT code then relaxed all but the semiconductor's middle in r²SCAN (PAW, 480 eV). A barrier joins r²SCAN's Fermi level to the bulk's HSE06 band edges through the electrostatic potential in that middle, with spin–orbit coupling in the valence edge. It and the interface energy are means of the cell's two interfaces. The interface energy is against the bulk semiconductor and the strained contact, whose strain energy is the learned potential's, at the chemical potentials given, which are in the middle of any range that is left free, and against the pure element for any added atoms. That with no reservoir has each cell at the potentials that favour it least, of those that the two crystals allow with the difference between the two mixed elements held as given. A relaxation has settled once its forces are under 0.12 eV/Å and the next step promises under 0.03 eV, or once they are under 0.35 eV/Å and two steps have gained under 0.03 eV.", "check_against_measurements": {"summary": "This method failed its comparison with measurements on such contacts. Against 47 published barriers of cleanly laid contacts on III–V crystals, nearly all pure metals and two on an antimony-covered face, it was 0.30 eV off (root mean square), and 0.19 eV too low on average. The difference between two contacts on one crystal was 0.22 eV off, which is worse than the 0.17 eV of predicting none, though the difference between two semiconductors under one metal did beat that. These compounds, the ordered alloys and interface energies are unchecked. So these values are this method's, and aren't known to be a real contact's.", "properties": {}}, "notes": ["arsenic's chemical potential is against its layers as r²SCAN relaxed them, which lie much further apart than in grey arsenic", "every interface is clean and at 0 K; the search lets the outer 3 to 4 Å of each crystal mix, which for a reactive metal can take up most or all of the contact, as that may be only 11 Å thick", "the search is short and can miss the lowest arrangement, and the barriers have no image lowering or band bending", "the k-mesh is shifted to leave out the zone's centre, so states at a band's very edge aren't sampled; a negative barrier means that the Fermi level lies in the band, and its size is rough", "VASP supplied the band edges' small steps from the k-mesh to the true extrema, and the spin–orbit shift", "the two mixed elements' chemical potentials differ as the energies of formation of InAs and InP do, or as nearly as the contact allows", "In₂AsP is an ordered crystal, which stands for the alloy with equal parts"], "caution": "Some of these results are doubtful; see the notes after them.", "electron_barrier_eV": -0.04, "hole_barrier_eV": 0.79, "hse06_band_gap_eV": 0.75, "interface_energy_J_per_m2": 0.55, "interface_energy_with_no_reservoir_J_per_m2": 0.97, "values_are": "means over the cells", "cells_without_a_result": 0, "barrier_standard_error_eV": 0.14, "barrier_standard_error_is": "from these cells' scatter", "chemical_potentials_against_the_elements_eV": {"In": -0.37, "As": -0.39, "P": -0.37, "Sc": -2.26, "Pt": -0.75}, "cells": [{"contact_face": "(110)", "contact_strains_percent": [1.3, -4.5], "area_angstrom2": 108.3, "formula": "As29In54P29Pt73Sc25", "electron_barrier_eV": 0.19, "hole_barrier_eV": 0.56, "interface_energy_J_per_m2": 0.69, "rough_electron_barriers_at_the_semiconductors_upper_and_lower_faces_from_the_field_in_its_middle_eV": [0.1, 0.28], "k_mesh": [4, 2, 1], "largest_force_eV_per_angstrom": 0.062, "relaxation_settled": true, "thickest_mixed_layer_angstrom": 1.0, "contact_atoms": 98, "contact_atoms_over_3.6_angstrom_from_the_semiconductors": 56, "structure_from_the_learned_potential": {"lattice_angstrom": [[8.495, 4.248, 0.0], [-8.495, 8.496, 0.0], [-3.246, -2.426, 42.232]], "species": ["Pt", "Pt", "Pt", "Pt", "Pt", "Pt", "Pt", "Pt", "Pt", "Pt", "Sc", "Sc", "Pt", "Pt", "Pt", "Pt", "Sc", "Sc", "Pt", "Sc", "P", "P", "P", "Pt", "Pt", "Pt", "Pt", "Pt", "Pt", "Pt", "Pt", "P", "P", "In", "In", "In", "In", "In", "In", "As", "As", "As", "As", "As", "As", "In", "In", "In", "In", "In", "In", "P", "P", "P", "P", "P", "P", "In", "In", "In", "In", "In", "In", "As", "As", "As", "As", "As", "As", "In", "In", "In", "In", "In", "In", "P", "P", "P", "P", "P", "P", "In", "In", "In", "In", "In", "In", "As", "As", "As", "As", "As", "As", "In", "In", "In", "In", "In", "In", "P", "P", "P", "P", "P", "P", "In", "In", "In", "In", "In", "In", "As", "As", "As", "As", "As", "As", "In", "In", "In", "In", "In", "In", "P", "P", "P", "P", "P", "P", "In", "In", "In", "In", "In", "In", "As", "As", "As", "As", "Pt", "As", "Pt", "Pt", "Pt", "Sc", "Sc", "Pt", "Sc", "Sc", "Sc", "Pt", "Pt", "Pt", "Pt", "Pt", "Pt", "Pt", "Pt", "Pt", "Pt", "Pt", "Pt", "Sc", "Pt", "Pt", "Pt", "Sc", "Sc", "Sc", "Sc", "Pt", "Pt", "Pt", "Pt", "Pt", "Pt", "Pt", "Pt", "Pt", "Pt", "Pt", "Pt", "Pt", "Pt", "Pt", "Sc", "Sc", "Sc", "Sc", "Sc", "Pt", "Pt", "Pt", "Pt", "Pt", "Pt", "Pt", "Pt", "Pt", "Pt", "Pt", "Pt", "Pt", "Pt", "Pt", "Sc", "Sc", "Sc", "Sc", "Sc"], "cartesian_positions_angstrom": [[7.051, 4.849, -17.299], [-7.358, 7.825, -17.283], [4.488, 6.082, -17.285], [0.254, 4.054, -17.267], [1.918, 7.345, -17.25], [-2.275, 5.33, -17.235], [-4.788, 6.588, -17.218], [-0.584, 8.612, -17.208], [2.87, 2.729, -17.198], [-3.157, 9.918, -17.162], [-1.9, 2.941, -16.027], [1.58, 9.749, -15.957], [0.744, 1.633, -15.887], [4.026, 8.477, -15.847], [-1.064, 11.082, -15.839], [2.386, 5.057, -15.723], [-5.259, 8.807, -15.711], [4.988, 3.873, -15.697], [-2.703, 7.511, -15.565], [-0.204, 6.323, -15.55], [2.448, 7.157, -14.754], [-2.512, 9.647, -14.739], [2.232, 2.977, -14.694], [-7.493, 7.833, -14.432], [7.142, 5.051, -14.357], [0.112, 3.861, -14.32], [-0.33, 8.835, -14.292], [-2.401, 4.988, -14.264], [4.558, 6.302, -14.102], [-4.925, 6.353, -14.09], [4.13, 2.075, -13.76], [-1.783, 2.816, -13.252], [1.362, 10.188, -13.218], [-4.339, 8.219, -12.226], [4.278, 4.408, -12.22], [-4.239, 4.423, -12.198], [-0.011, 12.686, -12.017], [-0.032, 4.978, -11.917], [-0.038, 7.845, -11.864], [2.16, 4.265, -10.577], [-2.233, 8.487, -10.552], [6.33, 4.229, -10.52], [2.172, 8.431, -10.515], [-6.36, 8.536, -10.502], [-2.17, 4.331, -10.453], [2.156, 6.329, -8.941], [-6.375, 6.361, -8.991], [-2.13, 10.605, -8.963], [-2.118, 2.152, -8.98], [-2.148, 6.431, -8.91], [2.125, 2.164, -8.962], [4.247, 6.372, -7.501], [-4.247, 6.372, -7.501], [0.0, 10.62, -7.501], [0.0, 2.124, -7.501], [0.0, 6.372, -7.501], [4.247, 2.124, -7.501], [-4.247, 4.248, -6.048], [-4.247, 8.496, -6.048], [0.0, 0.0, -6.048], [0.0, 4.248, -6.048], [0.0, 8.496, -6.048], [4.247, 4.248, -6.048], [2.124, 8.496, -4.501], [-6.371, 8.496, -4.501], [6.371, 4.248, -4.501], [-2.124, 4.248, -4.501], [-2.124, 8.496, -4.501], [2.124, 4.248, -4.501], [2.124, 6.372, -2.952], [-6.371, 6.372, -2.952], [-2.124, 10.62, -2.952], [-2.124, 2.124, -2.952], [-2.124, 6.372, -2.952], [2.124, 2.124, -2.952], [4.247, 6.372, -1.5], [-4.247, 6.372, -1.5], [0.0, 10.62, -1.5], [0.0, 2.124, -1.5], [0.0, 6.372, -1.5], [4.247, 2.124, -1.5], [-4.247, 4.248, -0.047], [-4.247, 8.496, -0.047], [0.0, 0.0, -0.047], [0.0, 4.248, -0.047], [0.0, 8.496, -0.047], [4.247, 4.248, -0.047], [2.124, 8.496, 1.5], [-6.371, 8.496, 1.5], [6.371, 4.248, 1.5], [-2.124, 4.248, 1.5], [-2.124, 8.496, 1.5], [2.124, 4.248, 1.5], [2.124, 6.372, 3.048], [-6.371, 6.372, 3.048], [-2.124, 10.62, 3.048], [-2.124, 2.124, 3.048], [-2.124, 6.372, 3.048], [2.124, 2.124, 3.048], [4.247, 6.372, 4.501], [-4.247, 6.372, 4.501], [0.0, 10.62, 4.501], [0.0, 2.124, 4.501], [0.0, 6.372, 4.501], [4.247, 2.124, 4.501], [-4.247, 4.248, 5.954], [-4.247, 8.496, 5.954], [0.0, 0.0, 5.954], [0.0, 4.248, 5.954], [0.0, 8.496, 5.954], [4.247, 4.248, 5.954], [2.124, 8.496, 7.501], [-6.371, 8.496, 7.501], [6.371, 4.248, 7.501], [-2.124, 4.248, 7.501], [-2.124, 8.496, 7.501], [2.124, 4.248, 7.501], [2.186, 6.368, 9.039], [-6.358, 6.359, 9.046], [-2.117, 10.617, 9.092], [-2.228, 2.103, 9.026], [-2.22, 6.4, 9.06], [2.215, 2.14, 8.994], [-0.001, 2.065, 10.276], [0.001, 6.549, 10.379], [0.023, 10.613, 10.563], [-4.244, 10.564, 10.574], [-4.306, 6.333, 10.611], [4.239, 6.224, 10.619], [-0.086, 4.275, 11.468], [-7.792, 8.569, 11.748], [-4.874, 8.473, 12.009], [3.983, 8.378, 12.036], [0.386, 8.494, 12.048], [4.216, 4.061, 12.217], [-2.004, 4.673, 13.189], [1.534, 3.912, 13.479], [-2.403, 9.745, 13.696], [7.526, 4.918, 13.776], [2.102, 8.367, 14.051], [-5.348, 6.29, 14.526], [5.717, 3.544, 14.54], [-4.275, 8.528, 14.657], [-0.991, 2.875, 14.731], [1.76, 1.408, 14.789], [-1.647, 7.098, 14.805], [0.904, 6.011, 14.875], [0.157, 10.535, 14.886], [-3.622, 3.924, 15.074], [3.413, 4.835, 15.085], [8.101, 4.556, 16.167], [-2.091, 9.598, 16.192], [3.819, 2.385, 16.252], [0.4, 8.292, 16.271], [1.258, 3.664, 16.323], [5.528, 5.822, 16.315], [-6.401, 7.576, 16.294], [-1.274, 4.982, 16.375], [-3.766, 6.254, 16.401], [2.915, 7.118, 16.419], [-0.004, 10.689, 17.664], [1.694, 1.373, 17.732], [5.938, 3.464, 17.712], [-1.69, 7.328, 17.792], [3.418, 4.728, 17.792], [-3.4, 3.895, 17.808], [-0.853, 2.625, 17.787], [2.527, 9.442, 17.79], [0.832, 6.002, 17.828], [-4.239, 8.617, 17.812], [-2.118, 9.669, 19.166], [8.054, 4.528, 19.134], [2.966, 7.09, 19.238], [1.274, 3.69, 19.216], [-3.832, 6.256, 19.227], [3.824, 2.415, 19.21], [5.526, 5.801, 19.21], [0.426, 8.386, 19.205], [-1.287, 4.969, 19.24], [-6.387, 7.529, 19.177], [5.956, 3.477, 20.628], [-0.851, 2.615, 20.638], [2.542, 9.446, 20.648], [0.84, 6.038, 20.664], [-4.249, 8.584, 20.647], [3.394, 4.752, 20.663], [-3.401, 3.903, 20.683], [0.004, 10.706, 20.651], [-1.701, 7.32, 20.654], [1.69, 1.349, 20.646], [3.819, 2.404, 22.088], [5.519, 5.816, 22.082], [0.424, 8.38, 22.098], [-1.271, 4.97, 22.098], [-6.369, 7.521, 22.098], [1.268, 3.682, 22.083], [2.964, 7.106, 22.1], [-2.115, 9.653, 22.094], [-3.827, 6.249, 22.104], [8.071, 4.527, 22.086], [3.386, 4.766, 23.501], [-3.403, 3.915, 23.539], [0.027, 10.719, 23.568], [-1.7, 7.301, 23.535], [1.68, 1.328, 23.556], [0.847, 6.038, 23.536], [2.551, 9.44, 23.531], [5.948, 3.502, 23.504], [-4.246, 8.558, 23.528], [-0.858, 2.607, 23.484]]}, "structure_relaxed_in_r2scan": {"lattice_angstrom": [[8.495, 4.248, 0.0], [-8.495, 8.496, 0.0], [-3.263, -2.38, 42.235]], "species": ["Pt", "Pt", "Pt", "Pt", "Pt", "Pt", "Pt", "Pt", "Pt", "Pt", "Sc", "Sc", "Pt", "Pt", "Pt", "Pt", "Sc", "Sc", "Pt", "Sc", "P", "P", "P", "Pt", "Pt", "Pt", "Pt", "Pt", "Pt", "Pt", "Pt", "P", "P", "In", "In", "In", "In", "In", "In", "As", "As", "As", "As", "As", "As", "In", "In", "In", "In", "In", "In", "P", "P", "P", "P", "P", "P", "In", "In", "In", "In", "In", "In", "As", "As", "As", "As", "As", "As", "In", "In", "In", "In", "In", "In", "P", "P", "P", "P", "P", "P", "In", "In", "In", "In", "In", "In", "As", "As", "As", "As", "As", "As", "In", "In", "In", "In", "In", "In", "P", "P", "P", "P", "P", "P", "In", "In", "In", "In", "In", "In", "As", "As", "As", "As", "As", "As", "In", "In", "In", "In", "In", "In", "P", "P", "P", "P", "P", "P", "In", "In", "In", "In", "In", "In", "As", "As", "As", "As", "Pt", "As", "Pt", "Pt", "Pt", "Sc", "Sc", "Pt", "Sc", "Sc", "Sc", "Pt", "Pt", "Pt", "Pt", "Pt", "Pt", "Pt", "Pt", "Pt", "Pt", "Pt", "Pt", "Sc", "Pt", "Pt", "Pt", "Sc", "Sc", "Sc", "Sc", "Pt", "Pt", "Pt", "Pt", "Pt", "Pt", "Pt", "Pt", "Pt", "Pt", "Pt", "Pt", "Pt", "Pt", "Pt", "Sc", "Sc", "Sc", "Sc", "Sc", "Pt", "Pt", "Pt", "Pt", "Pt", "Pt", "Pt", "Pt", "Pt", "Pt", "Pt", "Pt", "Pt", "Pt", "Pt", "Sc", "Sc", "Sc", "Sc", "Sc"], "cartesian_positions_angstrom": [[7.053, 4.808, -17.296], [-7.351, 7.787, -17.291], [4.495, 6.054, -17.29], [0.277, 4.013, -17.272], [1.949, 7.323, -17.255], [-2.258, 5.289, -17.225], [-4.786, 6.556, -17.214], [-0.577, 8.587, -17.209], [2.847, 2.694, -17.229], [-3.128, 9.9, -17.188], [-1.89, 2.91, -16.024], [1.577, 9.727, -15.946], [0.743, 1.596, -15.896], [4.041, 8.448, -15.853], [-1.042, 11.048, -15.838], [2.387, 5.016, -15.746], [-5.26, 8.78, -15.774], [4.982, 3.847, -15.749], [-2.692, 7.508, -15.601], [-0.202, 6.28, -15.623], [2.425, 7.134, -14.798], [-2.491, 9.63, -14.747], [2.239, 2.92, -14.714], [-7.467, 7.809, -14.446], [7.13, 5.013, -14.408], [0.133, 3.835, -14.36], [-0.356, 8.757, -14.32], [-2.37, 4.995, -14.318], [4.541, 6.244, -14.198], [-4.892, 6.352, -14.149], [4.147, 2.046, -13.774], [-1.777, 2.786, -13.287], [1.329, 10.163, -13.236], [-4.343, 8.182, -12.253], [4.289, 4.435, -12.25], [-4.195, 4.498, -12.222], [-0.027, 12.723, -12.062], [-0.075, 4.929, -11.946], [0.012, 7.906, -11.836], [2.156, 4.26, -10.615], [-2.236, 8.488, -10.568], [6.331, 4.215, -10.536], [2.241, 8.419, -10.497], [-6.373, 8.54, -10.527], [-2.184, 4.318, -10.434], [2.165, 6.306, -8.946], [-6.375, 6.364, -8.991], [-2.134, 10.591, -8.966], [-2.122, 2.128, -8.972], [-2.153, 6.428, -8.916], [2.13, 2.162, -8.976], [4.247, 6.372, -7.501], [-4.247, 6.372, -7.501], [0.0, 10.62, -7.501], [0.0, 2.124, -7.501], [0.0, 6.372, -7.501], [4.247, 2.124, -7.501], [-4.247, 4.248, -6.048], [-4.247, 8.496, -6.048], [0.0, 0.0, -6.048], [0.0, 4.248, -6.048], [0.0, 8.496, -6.048], [4.247, 4.248, -6.048], [2.124, 8.496, -4.501], [-6.371, 8.496, -4.501], [6.371, 4.248, -4.501], [-2.124, 4.248, -4.501], [-2.124, 8.496, -4.501], [2.124, 4.248, -4.501], [2.124, 6.372, -2.952], [-6.371, 6.372, -2.952], [-2.124, 10.62, -2.952], [-2.124, 2.124, -2.952], [-2.124, 6.372, -2.952], [2.124, 2.124, -2.952], [4.247, 6.372, -1.5], [-4.247, 6.372, -1.5], [0.0, 10.62, -1.5], [0.0, 2.124, -1.5], [0.0, 6.372, -1.5], [4.247, 2.124, -1.5], [-4.247, 4.248, -0.047], [-4.247, 8.496, -0.047], [0.0, 0.0, -0.047], [0.0, 4.248, -0.047], [0.0, 8.496, -0.047], [4.247, 4.248, -0.047], [2.124, 8.496, 1.5], [-6.371, 8.496, 1.5], [6.371, 4.248, 1.5], [-2.124, 4.248, 1.5], [-2.124, 8.496, 1.5], [2.124, 4.248, 1.5], [2.124, 6.372, 3.048], [-6.371, 6.372, 3.048], [-2.124, 10.62, 3.048], [-2.124, 2.124, 3.048], [-2.124, 6.372, 3.048], [2.124, 2.124, 3.048], [4.247, 6.372, 4.501], [-4.247, 6.372, 4.501], [0.0, 10.62, 4.501], [0.0, 2.124, 4.501], [0.0, 6.372, 4.501], [4.247, 2.124, 4.501], [-4.247, 4.248, 5.954], [-4.247, 8.496, 5.954], [0.0, 0.0, 5.954], [0.0, 4.248, 5.954], [0.0, 8.496, 5.954], [4.247, 4.248, 5.954], [2.124, 8.496, 7.501], [-6.371, 8.496, 7.501], [6.371, 4.248, 7.501], [-2.124, 4.248, 7.501], [-2.124, 8.496, 7.501], [2.124, 4.248, 7.501], [2.211, 6.365, 9.049], [-6.358, 6.356, 9.055], [-2.103, 10.615, 9.092], [-2.225, 2.1, 9.045], [-2.22, 6.397, 9.064], [2.207, 2.146, 9.005], [0.007, 2.064, 10.306], [0.009, 6.54, 10.368], [0.031, 10.597, 10.561], [-4.237, 10.564, 10.568], [-4.3, 6.348, 10.611], [4.247, 6.21, 10.66], [-0.106, 4.286, 11.467], [-7.77, 8.54, 11.749], [-4.871, 8.494, 12.04], [3.976, 8.4, 12.026], [0.372, 8.472, 12.07], [4.338, 4.011, 12.253], [-1.988, 4.698, 13.213], [1.381, 3.927, 13.6], [-2.366, 9.644, 13.697], [7.563, 4.85, 13.78], [2.118, 8.351, 14.058], [-5.383, 6.299, 14.553], [5.779, 3.481, 14.634], [-4.293, 8.547, 14.731], [-0.968, 2.826, 14.73], [1.754, 1.417, 14.841], [-1.635, 7.098, 14.867], [0.91, 6.063, 14.863], [0.112, 10.569, 14.901], [-3.618, 3.934, 15.069], [3.425, 4.821, 15.066], [8.071, 4.568, 16.216], [-2.098, 9.609, 16.236], [3.819, 2.402, 16.256], [0.426, 8.326, 16.293], [1.246, 3.696, 16.329], [5.527, 5.839, 16.288], [-6.412, 7.588, 16.314], [-1.268, 4.967, 16.368], [-3.79, 6.261, 16.398], [2.912, 7.133, 16.412], [-0.002, 10.704, 17.69], [1.688, 1.378, 17.73], [5.929, 3.478, 17.747], [-1.696, 7.328, 17.782], [3.421, 4.748, 17.783], [-3.407, 3.896, 17.809], [-0.864, 2.633, 17.805], [2.528, 9.447, 17.824], [0.826, 6.026, 17.838], [-4.25, 8.622, 17.821], [-2.128, 9.663, 19.174], [8.044, 4.542, 19.154], [2.96, 7.104, 19.242], [1.27, 3.698, 19.205], [-3.833, 6.257, 19.222], [3.805, 2.425, 19.204], [5.511, 5.82, 19.223], [0.423, 8.398, 19.212], [-1.294, 4.98, 19.233], [-6.39, 7.535, 19.192], [5.929, 3.49, 20.63], [-0.861, 2.638, 20.641], [2.541, 9.454, 20.666], [0.832, 6.05, 20.671], [-4.256, 8.588, 20.649], [3.382, 4.764, 20.664], [-3.41, 3.918, 20.686], [-0.011, 10.721, 20.65], [-1.703, 7.328, 20.66], [1.682, 1.358, 20.645], [3.802, 2.412, 22.088], [5.511, 5.83, 22.086], [0.414, 8.396, 22.106], [-1.284, 4.982, 22.102], [-6.378, 7.529, 22.106], [1.261, 3.692, 22.08], [2.962, 7.114, 22.108], [-2.125, 9.664, 22.087], [-3.828, 6.26, 22.108], [8.061, 4.543, 22.077], [3.384, 4.776, 23.499], [-3.407, 3.924, 23.552], [0.016, 10.731, 23.561], [-1.708, 7.311, 23.538], [1.67, 1.345, 23.548], [0.841, 6.056, 23.527], [2.545, 9.448, 23.533], [5.934, 3.507, 23.49], [-4.257, 8.574, 23.517], [-0.867, 2.626, 23.481]]}}, {"contact_face": "(210)", "contact_strains_percent": [6.8, -4.5], "area_angstrom2": 72.2, "formula": "As20In36P20Pt42Sc14", "electron_barrier_eV": 0.14, "hole_barrier_eV": 0.61, "interface_energy_J_per_m2": 0.39, "rough_electron_barriers_at_the_semiconductors_upper_and_lower_faces_from_the_field_in_its_middle_eV": [-0.05, 0.33], "k_mesh": [4, 4, 1], "largest_force_eV_per_angstrom": 0.085, "relaxation_settled": true, "thickest_mixed_layer_angstrom": 1.0, "contact_atoms": 56, "contact_atoms_over_3.6_angstrom_from_the_semiconductors": 28, "structure_from_the_learned_potential": {"lattice_angstrom": [[8.495, 0.0, 0.0], [0.0, 8.496, 0.0], [3.571, -2.118, 40.53]], "species": ["Sc", "Sc", "Pt", "Pt", "Pt", "Pt", "Pt", "Pt", "Sc", "Sc", "Pt", "Pt", "P", "P", "P", "P", "Pt", "Pt", "Pt", "Pt", "In", "In", "In", "In", "As", "As", "As", "As", "In", "In", "In", "In", "P", "P", "P", "P", "In", "In", "In", "In", "As", "As", "As", "As", "In", "In", "In", "In", "P", "P", "P", "P", "In", "In", "In", "In", "As", "As", "As", "As", "In", "In", "In", "In", "P", "P", "P", "P", "In", "In", "In", "In", "As", "As", "As", "As", "In", "In", "In", "In", "P", "P", "P", "P", "In", "In", "In", "In", "As", "As", "As", "As", "Pt", "Pt", "Sc", "Sc", "Pt", "Pt", "Pt", "Pt", "Pt", "Pt", "Sc", "Sc", "Pt", "Pt", "Pt", "Pt", "Pt", "Pt", "Sc", "Sc", "Pt", "Pt", "Pt", "Pt", "Pt", "Pt", "Sc", "Sc", "Pt", "Pt", "Pt", "Pt", "Pt", "Pt", "Sc", "Sc", "Pt", "Pt", "Pt", "Pt"], "cartesian_positions_angstrom": [[0.678, 7.395, -17.241], [4.925, 7.395, -17.24], [7.046, 3.131, -16.99], [2.799, 3.131, -16.99], [0.684, 1.431, -16.452], [4.932, 1.431, -16.452], [7.019, 5.721, -16.326], [2.772, 5.72, -16.326], [4.864, 4.185, -15.404], [0.616, 4.185, -15.404], [2.828, 8.396, -15.46], [7.075, 8.396, -15.46], [2.338, 2.048, -14.725], [6.586, 2.048, -14.724], [6.148, 6.615, -14.356], [1.9, 6.615, -14.356], [4.033, 6.366, -13.8], [8.28, 6.366, -13.8], [0.169, 2.099, -13.749], [4.416, 2.099, -13.749], [-0.014, 4.246, -12.098], [4.233, 4.246, -12.098], [4.273, 8.417, -12.048], [8.52, 8.417, -12.048], [2.146, 0.01, -10.498], [6.393, 0.009, -10.498], [2.113, 4.26, -10.523], [6.36, 4.26, -10.523], [6.371, 6.363, -8.957], [6.369, 2.153, -8.963], [2.124, 6.363, -8.957], [2.122, 2.153, -8.963], [8.495, 6.372, -7.501], [8.495, 2.124, -7.501], [4.247, 6.372, -7.501], [4.247, 2.124, -7.501], [0.0, 0.0, -6.048], [8.495, 4.248, -6.048], [4.247, 0.0, -6.048], [4.247, 4.248, -6.048], [6.371, 8.496, -4.501], [6.371, 4.248, -4.501], [2.124, 8.496, -4.501], [2.124, 4.248, -4.501], [6.371, 6.372, -2.952], [6.371, 2.124, -2.952], [2.124, 6.372, -2.952], [2.124, 2.124, -2.952], [8.495, 6.372, -1.5], [8.495, 2.124, -1.5], [4.247, 6.372, -1.5], [4.247, 2.124, -1.5], [0.0, 0.0, -0.047], [8.495, 4.248, -0.047], [4.247, 0.0, -0.047], [4.247, 4.248, -0.047], [6.371, 8.496, 1.5], [6.371, 4.248, 1.5], [2.124, 8.496, 1.5], [2.124, 4.248, 1.5], [6.371, 6.372, 3.048], [6.371, 2.124, 3.048], [2.124, 6.372, 3.048], [2.124, 2.124, 3.048], [8.495, 6.372, 4.501], [8.495, 2.124, 4.501], [4.247, 6.372, 4.501], [4.247, 2.124, 4.501], [0.0, 0.0, 5.954], [8.495, 4.248, 5.954], [4.247, 0.0, 5.954], [4.247, 4.248, 5.954], [6.371, 8.496, 7.501], [6.371, 4.248, 7.501], [2.124, 8.496, 7.501], [2.124, 4.248, 7.501], [6.369, 6.412, 9.133], [6.368, 2.103, 8.961], [2.116, 6.412, 9.133], [2.121, 2.103, 8.961], [-0.002, 2.011, 10.336], [4.245, 2.008, 10.337], [-0.004, 6.559, 10.688], [4.243, 6.556, 10.682], [4.238, 4.172, 11.608], [8.485, 4.175, 11.607], [-0.001, 0.371, 12.36], [4.247, 0.368, 12.365], [6.365, 3.25, 13.142], [2.116, 3.25, 13.142], [6.374, 6.904, 13.898], [2.121, 6.904, 13.898], [6.369, 0.868, 14.068], [2.116, 0.868, 14.068], [4.248, 4.864, 14.608], [0.001, 4.864, 14.608], [4.247, 7.607, 15.145], [-0.0, 7.607, 15.155], [6.373, 3.349, 15.53], [2.126, 3.349, 15.53], [6.371, 5.942, 16.229], [2.125, 5.942, 16.229], [0.004, 1.673, 16.172], [4.252, 1.672, 16.172], [2.129, 0.058, 16.971], [6.376, 0.057, 16.971], [4.249, 4.241, 17.2], [0.002, 4.242, 17.201], [2.127, 2.553, 18.075], [6.375, 2.553, 18.075], [0.005, 6.864, 17.962], [4.252, 6.864, 17.96], [2.124, 5.158, 18.901], [6.371, 5.158, 18.901], [0.007, 0.919, 18.828], [4.254, 0.919, 18.827], [2.129, 7.751, 19.686], [6.376, 7.751, 19.686], [0.002, 3.454, 19.842], [4.249, 3.454, 19.842], [2.126, 1.769, 20.745], [6.374, 1.769, 20.745], [0.007, 6.048, 20.633], [4.254, 6.048, 20.632], [2.119, 4.366, 21.559], [6.366, 4.366, 21.559], [0.006, 0.115, 21.474], [4.253, 0.115, 21.474], [2.149, 6.98, 22.355], [6.396, 6.979, 22.355], [-0.011, 2.666, 22.503], [4.236, 2.666, 22.502]]}, "structure_relaxed_in_r2scan": {"lattice_angstrom": [[8.495, 0.0, 0.0], [0.0, 8.496, 0.0], [3.563, -2.061, 40.532]], "species": ["Sc", "Sc", "Pt", "Pt", "Pt", "Pt", "Pt", "Pt", "Sc", "Sc", "Pt", "Pt", "P", "P", "P", "P", "Pt", "Pt", "Pt", "Pt", "In", "In", "In", "In", "As", "As", "As", "As", "In", "In", "In", "In", "P", "P", "P", "P", "In", "In", "In", "In", "As", "As", "As", "As", "In", "In", "In", "In", "P", "P", "P", "P", "In", "In", "In", "In", "As", "As", "As", "As", "In", "In", "In", "In", "P", "P", "P", "P", "In", "In", "In", "In", "As", "As", "As", "As", "In", "In", "In", "In", "P", "P", "P", "P", "In", "In", "In", "In", "As", "As", "As", "As", "Pt", "Pt", "Sc", "Sc", "Pt", "Pt", "Pt", "Pt", "Pt", "Pt", "Sc", "Sc", "Pt", "Pt", "Pt", "Pt", "Pt", "Pt", "Sc", "Sc", "Pt", "Pt", "Pt", "Pt", "Pt", "Pt", "Sc", "Sc", "Pt", "Pt", "Pt", "Pt", "Pt", "Pt", "Sc", "Sc", "Pt", "Pt", "Pt", "Pt"], "cartesian_positions_angstrom": [[0.69, 7.369, -17.251], [4.938, 7.369, -17.251], [7.054, 3.102, -16.99], [2.806, 3.102, -16.99], [0.682, 1.403, -16.458], [4.929, 1.403, -16.458], [7.05, 5.696, -16.335], [2.803, 5.696, -16.335], [4.892, 4.174, -15.383], [0.645, 4.174, -15.383], [2.809, 8.339, -15.509], [7.057, 8.339, -15.509], [2.411, 2.018, -14.808], [6.658, 2.018, -14.808], [6.192, 6.565, -14.333], [1.944, 6.565, -14.333], [4.068, 6.371, -13.805], [8.315, 6.371, -13.805], [0.235, 2.073, -13.779], [4.482, 2.073, -13.779], [-0.024, 4.212, -12.116], [4.223, 4.212, -12.116], [4.213, 8.409, -12.032], [8.46, 8.409, -12.032], [2.097, 0.032, -10.482], [6.344, 0.032, -10.482], [2.106, 4.256, -10.529], [6.354, 4.256, -10.529], [6.372, 6.354, -8.971], [6.367, 2.176, -8.958], [2.124, 6.354, -8.971], [2.12, 2.176, -8.958], [8.495, 6.372, -7.501], [8.495, 2.124, -7.501], [4.247, 6.372, -7.501], [4.247, 2.124, -7.501], [0.0, 0.0, -6.048], [8.495, 4.248, -6.048], [4.247, 0.0, -6.048], [4.247, 4.248, -6.048], [6.371, 8.496, -4.501], [6.371, 4.248, -4.501], [2.124, 8.496, -4.501], [2.124, 4.248, -4.501], [6.371, 6.372, -2.952], [6.371, 2.124, -2.952], [2.124, 6.372, -2.952], [2.124, 2.124, -2.952], [8.495, 6.372, -1.5], [8.495, 2.124, -1.5], [4.247, 6.372, -1.5], [4.247, 2.124, -1.5], [0.0, 0.0, -0.047], [8.495, 4.248, -0.047], [4.247, 0.0, -0.047], [4.247, 4.248, -0.047], [6.371, 8.496, 1.5], [6.371, 4.248, 1.5], [2.124, 8.496, 1.5], [2.124, 4.248, 1.5], [6.371, 6.372, 3.048], [6.371, 2.124, 3.048], [2.124, 6.372, 3.048], [2.124, 2.124, 3.048], [8.495, 6.372, 4.501], [8.495, 2.124, 4.501], [4.247, 6.372, 4.501], [4.247, 2.124, 4.501], [0.0, 0.0, 5.954], [8.495, 4.248, 5.954], [4.247, 0.0, 5.954], [4.247, 4.248, 5.954], [6.371, 8.496, 7.501], [6.371, 4.248, 7.501], [2.124, 8.496, 7.501], [2.124, 4.248, 7.501], [6.372, 6.406, 9.148], [6.371, 2.1, 8.976], [2.123, 6.406, 9.148], [2.123, 2.1, 8.976], [0.0, 1.971, 10.362], [4.248, 1.971, 10.362], [0.0, 6.529, 10.698], [4.248, 6.528, 10.697], [4.243, 4.138, 11.621], [8.49, 4.138, 11.62], [0.003, 0.336, 12.406], [4.25, 0.336, 12.406], [6.367, 3.22, 13.158], [2.12, 3.22, 13.158], [6.371, 6.914, 13.908], [2.123, 6.914, 13.908], [6.377, 0.883, 14.12], [2.13, 0.883, 14.12], [4.245, 4.916, 14.614], [-0.002, 4.916, 14.614], [4.248, 7.65, 15.219], [0.001, 7.65, 15.22], [6.371, 3.378, 15.534], [2.124, 3.378, 15.534], [6.368, 5.98, 16.238], [2.121, 5.98, 16.238], [0.001, 1.713, 16.23], [4.248, 1.713, 16.23], [2.124, 0.083, 17.006], [6.371, 0.083, 17.006], [4.248, 4.283, 17.191], [0.001, 4.283, 17.191], [2.124, 2.589, 18.086], [6.372, 2.589, 18.086], [0.001, 6.892, 17.99], [4.249, 6.892, 17.99], [2.127, 5.196, 18.895], [6.374, 5.196, 18.895], [0.002, 0.944, 18.837], [4.249, 0.944, 18.837], [2.122, 7.778, 19.701], [6.369, 7.778, 19.701], [0.005, 3.483, 19.842], [4.252, 3.483, 19.842], [2.131, 1.796, 20.765], [6.378, 1.796, 20.765], [0.007, 6.061, 20.648], [4.254, 6.061, 20.648], [2.129, 4.398, 21.558], [6.377, 4.398, 21.558], [0.009, 0.142, 21.479], [4.256, 0.142, 21.479], [2.156, 7.019, 22.346], [6.404, 7.019, 22.346], [-0.004, 2.693, 22.51], [4.243, 2.693, 22.51]]}}, {"contact_face": "(100)", "contact_strains_percent": [6.8, 6.8], "area_angstrom2": 36.1, "formula": "As10In18P10Pt20Sc8", "electron_barrier_eV": -0.42, "hole_barrier_eV": 1.17, "interface_energy_J_per_m2": 0.39, "k_mesh": [4, 4, 1], "largest_force_eV_per_angstrom": 0.06, "relaxation_settled": true, "thickest_mixed_layer_angstrom": 0.0, "contact_atoms": 28, "contact_atoms_over_3.6_angstrom_from_the_semiconductors": 16, "structure_from_the_learned_potential": {"lattice_angstrom": [[4.247, 4.248, 0.0], [-4.247, 4.248, 0.0], [-0.006, -0.029, 41.587]], "species": ["Pt", "Pt", "Pt", "Pt", "Sc", "Sc", "Pt", "Pt", "P", "P", "In", "In", "As", "As", "In", "In", "P", "P", "In", "In", "As", "As", "In", "In", "P", "P", "In", "In", "As", "As", "In", "In", "P", "P", "In", "In", "As", "As", "In", "In", "P", "P", "In", "In", "As", "As", "Pt", "Pt", "Sc", "Sc", "Pt", "Pt", "Pt", "Pt", "Pt", "Pt", "Sc", "Sc", "Pt", "Pt", "Pt", "Pt", "Pt", "Pt", "Sc", "Sc"], "cartesian_positions_angstrom": [[-2.123, 4.255, -17.033], [2.123, 4.255, -17.032], [0.007, 6.38, -16.996], [0.007, 2.132, -16.994], [4.247, 4.254, -15.301], [-0.002, 4.256, -15.3], [2.125, 6.371, -15.07], [-2.119, 6.371, -15.07], [0.005, 2.13, -13.683], [0.006, 6.378, -13.682], [0.009, 4.257, -12.035], [-4.239, 4.258, -12.035], [-2.116, 4.254, -10.505], [2.131, 4.254, -10.505], [2.123, 2.13, -8.932], [2.123, 6.378, -8.932], [0.0, 6.372, -7.501], [0.0, 2.124, -7.501], [0.0, 0.0, -6.048], [0.0, 4.248, -6.048], [2.124, 4.248, -4.501], [-2.124, 4.248, -4.501], [2.124, 2.124, -2.952], [2.124, 6.372, -2.952], [0.0, 6.372, -1.5], [0.0, 2.124, -1.5], [0.0, 0.0, -0.047], [0.0, 4.248, -0.047], [2.124, 4.248, 1.5], [-2.124, 4.248, 1.5], [2.124, 2.124, 3.048], [2.124, 6.372, 3.048], [0.0, 6.372, 4.501], [0.0, 2.124, 4.501], [0.0, 0.0, 5.954], [0.0, 4.248, 5.954], [2.124, 4.248, 7.501], [-2.124, 4.248, 7.501], [2.118, 2.124, 9.023], [2.118, 6.372, 9.023], [-0.004, 6.364, 10.502], [-0.005, 2.115, 10.502], [-0.008, 4.239, 11.926], [-0.008, 8.487, 11.926], [-2.131, 4.24, 13.617], [2.116, 4.24, 13.617], [-2.13, 2.112, 15.183], [-2.13, 6.36, 15.182], [-0.01, 4.222, 15.374], [-0.009, 8.47, 15.375], [2.117, 4.229, 17.076], [-2.13, 4.229, 17.076], [-0.001, 6.35, 17.113], [-0.001, 2.102, 17.114], [-2.126, 6.349, 18.972], [2.121, 6.349, 18.972], [-0.005, 8.471, 19.002], [-0.005, 4.224, 19.003], [-2.128, 4.227, 20.847], [2.119, 4.227, 20.847], [-0.001, 2.103, 20.823], [-0.001, 6.351, 20.824], [-2.126, 6.35, 22.698], [2.122, 6.35, 22.698], [-0.005, 8.472, 22.665], [-0.004, 4.223, 22.665]]}, "structure_relaxed_in_r2scan": {"lattice_angstrom": [[4.247, 4.248, 0.0], [-4.247, 4.248, 0.0], [-0.005, -0.023, 41.477]], "species": ["Pt", "Pt", "Pt", "Pt", "Sc", "Sc", "Pt", "Pt", "P", "P", "In", "In", "As", "As", "In", "In", "P", "P", "In", "In", "As", "As", "In", "In", "P", "P", "In", "In", "As", "As", "In", "In", "P", "P", "In", "In", "As", "As", "In", "In", "P", "P", "In", "In", "As", "As", "Pt", "Pt", "Sc", "Sc", "Pt", "Pt", "Pt", "Pt", "Pt", "Pt", "Sc", "Sc", "Pt", "Pt", "Pt", "Pt", "Pt", "Pt", "Sc", "Sc"], "cartesian_positions_angstrom": [[-2.12, 4.252, -17.004], [2.127, 4.252, -17.004], [0.001, 6.376, -16.973], [0.001, 2.128, -16.973], [4.25, 4.251, -15.312], [0.003, 4.252, -15.312], [2.126, 6.378, -15.01], [-2.122, 6.379, -15.01], [0.001, 2.126, -13.654], [0.001, 6.374, -13.654], [0.004, 4.25, -12.044], [-4.243, 4.25, -12.044], [-2.12, 4.249, -10.507], [2.128, 4.249, -10.507], [2.124, 2.125, -8.96], [2.124, 6.373, -8.96], [0.0, 6.372, -7.501], [0.0, 2.124, -7.501], [0.0, 0.0, -6.048], [0.0, 4.248, -6.048], [2.124, 4.248, -4.501], [-2.124, 4.248, -4.501], [2.124, 2.124, -2.952], [2.124, 6.372, -2.952], [0.0, 6.372, -1.5], [0.0, 2.124, -1.5], [0.0, 0.0, -0.047], [0.0, 4.248, -0.047], [2.124, 4.248, 1.5], [-2.124, 4.248, 1.5], [2.124, 2.124, 3.048], [2.124, 6.372, 3.048], [0.0, 6.372, 4.501], [0.0, 2.124, 4.501], [0.0, 0.0, 5.954], [0.0, 4.248, 5.954], [2.124, 4.248, 7.501], [-2.124, 4.248, 7.501], [2.121, 2.123, 9.053], [2.121, 6.371, 9.053], [-0.002, 6.365, 10.511], [-0.002, 2.117, 10.511], [-0.003, 4.24, 11.956], [-0.003, 8.488, 11.956], [-2.127, 4.231, 13.633], [2.12, 4.231, 13.633], [-2.127, 2.105, 15.16], [-2.127, 6.352, 15.16], [-0.003, 4.23, 15.415], [-0.003, 8.478, 15.415], [2.121, 4.23, 17.084], [-2.127, 4.23, 17.084], [-0.004, 6.355, 17.119], [-0.004, 2.107, 17.118], [-2.128, 6.353, 18.941], [2.12, 6.353, 18.941], [-0.003, 8.477, 19.005], [-0.003, 4.229, 19.005], [-2.126, 4.229, 20.82], [2.121, 4.229, 20.82], [-0.004, 2.105, 20.779], [-0.004, 6.352, 20.779], [-2.127, 6.352, 22.653], [2.12, 6.352, 22.653], [-0.003, 8.476, 22.594], [-0.003, 4.228, 22.594]]}}, {"contact_face": "(110)", "contact_strains_percent": [6.8, 0.7], "area_angstrom2": 72.2, "formula": "As19In37P21Pt41Sc15", "electron_barrier_eV": -0.08, "hole_barrier_eV": 0.83, "interface_energy_J_per_m2": 0.73, "k_mesh": [4, 2, 1], "largest_force_eV_per_angstrom": 0.047, "relaxation_settled": true, "thickest_mixed_layer_angstrom": 2.2, "contact_atoms": 56, "contact_atoms_over_3.6_angstrom_from_the_semiconductors": 30, "structure_from_the_learned_potential": {"lattice_angstrom": [[4.247, 4.248, 0.0], [-8.495, 8.496, 0.0], [1.076, 0.686, 41.265]], "species": ["Sc", "Sc", "Pt", "Pt", "Sc", "Pt", "Pt", "Pt", "Pt", "Pt", "Pt", "Pt", "Sc", "Pt", "Sc", "Sc", "P", "P", "P", "P", "Pt", "Pt", "P", "Pt", "In", "In", "In", "In", "As", "As", "As", "As", "In", "In", "In", "In", "P", "P", "P", "P", "In", "In", "In", "In", "As", "As", "As", "As", "In", "In", "In", "In", "P", "P", "P", "P", "In", "In", "In", "In", "As", "As", "As", "As", "In", "In", "In", "In", "P", "P", "P", "P", "In", "In", "In", "In", "As", "As", "As", "As", "In", "In", "In", "In", "P", "P", "P", "P", "In", "In", "In", "In", "As", "In", "Pt", "As", "As", "Pt", "Pt", "Pt", "Sc", "Sc", "Sc", "Pt", "Pt", "Pt", "Pt", "Pt", "Pt", "Pt", "Pt", "Pt", "Sc", "Sc", "Sc", "Pt", "Pt", "Pt", "Pt", "Pt", "Pt", "Sc", "Sc", "Sc", "Pt", "Pt", "Pt", "Pt", "Pt", "Pt", "Pt", "Pt", "Pt"], "cartesian_positions_angstrom": [[-2.41, 4.335, -18.001], [-5.232, 7.174, -17.952], [-3.066, 9.331, -18.011], [-0.317, 6.403, -17.983], [0.412, 1.539, -17.923], [2.522, 3.695, -17.929], [-5.447, 9.827, -16.737], [-2.758, 6.876, -16.625], [2.058, 6.006, -16.572], [-0.766, 8.83, -16.557], [-3.445, 11.868, -16.542], [0.054, 3.962, -16.44], [-3.357, 9.208, -15.264], [-2.462, 4.559, -15.178], [-0.297, 6.345, -15.074], [2.598, 3.512, -15.079], [-6.545, 8.959, -14.976], [-1.854, 2.492, -14.448], [-3.117, 6.7, -14.286], [-4.719, 4.819, -14.245], [0.341, 1.945, -14.188], [-5.53, 7.032, -14.041], [-3.695, 10.873, -13.385], [1.532, 5.607, -12.704], [-0.203, 3.712, -12.208], [-4.317, 8.662, -12.101], [0.08, 0.257, -12.028], [-0.064, 7.701, -11.973], [-2.182, 4.215, -10.553], [2.106, 4.315, -10.539], [-2.173, 8.395, -10.549], [-6.344, 8.552, -10.446], [-2.134, 6.346, -8.94], [-2.108, 10.576, -8.989], [2.122, 2.152, -8.924], [2.123, 6.398, -8.924], [0.0, 6.372, -7.501], [-4.247, 6.372, -7.501], [-4.247, 10.62, -7.501], [0.0, 2.124, -7.501], [0.0, 8.496, -6.048], [-4.247, 8.496, -6.048], [0.0, 0.0, -6.048], [0.0, 4.248, -6.048], [-2.124, 8.496, -4.501], [-6.371, 8.496, -4.501], [2.124, 4.248, -4.501], [-2.124, 4.248, -4.501], [-2.124, 6.372, -2.952], [-2.124, 10.62, -2.952], [2.124, 2.124, -2.952], [2.124, 6.372, -2.952], [0.0, 6.372, -1.5], [-4.247, 6.372, -1.5], [-4.247, 10.62, -1.5], [0.0, 2.124, -1.5], [0.0, 8.496, -0.047], [-4.247, 8.496, -0.047], [0.0, 0.0, -0.047], [0.0, 4.248, -0.047], [-2.124, 8.496, 1.5], [-6.371, 8.496, 1.5], [2.124, 4.248, 1.5], [-2.124, 4.248, 1.5], [-2.124, 6.372, 3.048], [-2.124, 10.62, 3.048], [2.124, 2.124, 3.048], [2.124, 6.372, 3.048], [0.0, 6.372, 4.501], [-4.247, 6.372, 4.501], [-4.247, 10.62, 4.501], [0.0, 2.124, 4.501], [0.0, 8.496, 5.954], [-4.247, 8.496, 5.954], [0.0, 0.0, 5.954], [0.0, 4.248, 5.954], [-2.124, 8.496, 7.501], [-6.371, 8.496, 7.501], [2.124, 4.248, 7.501], [-2.124, 4.248, 7.501], [-2.17, 6.37, 8.997], [-2.148, 10.634, 8.995], [2.071, 2.116, 9.118], [2.266, 6.352, 9.061], [0.035, 6.601, 10.285], [-4.289, 6.556, 10.452], [-4.207, 10.447, 10.516], [-0.004, 2.142, 10.715], [-4.189, 12.581, 11.816], [-0.431, 8.702, 11.738], [-3.795, 8.483, 12.134], [-0.336, 5.452, 12.462], [2.0, 4.311, 13.269], [-0.723, 2.694, 13.486], [-1.724, 7.548, 13.666], [-6.384, 8.705, 13.834], [-3.484, 5.736, 14.019], [1.598, 2.354, 14.893], [-4.21, 7.975, 14.905], [-1.358, 4.976, 14.969], [-2.103, 9.96, 15.076], [0.714, 7.074, 15.137], [3.752, 4.327, 15.208], [-1.006, 2.543, 16.371], [1.147, 4.67, 16.385], [-6.611, 8.234, 16.378], [-4.48, 10.369, 16.373], [-3.89, 5.313, 16.414], [-1.716, 7.522, 16.422], [-2.044, 9.999, 17.78], [0.778, 7.128, 17.798], [3.63, 4.34, 17.813], [1.495, 2.215, 17.786], [-1.318, 5.029, 17.794], [-4.153, 7.87, 17.809], [-1.697, 7.506, 19.166], [-4.516, 10.354, 19.142], [1.149, 4.673, 19.169], [-3.805, 5.39, 19.173], [-6.612, 8.249, 19.144], [-0.976, 2.564, 19.164], [-2.029, 9.999, 20.524], [3.631, 4.343, 20.557], [0.79, 7.15, 20.558], [-4.158, 7.872, 20.565], [1.507, 2.212, 20.563], [-1.336, 5.027, 20.539], [-3.784, 5.39, 21.96], [-6.63, 8.252, 21.924], [-0.964, 2.572, 21.939], [-1.705, 7.49, 21.923], [-4.505, 10.373, 21.87], [1.133, 4.652, 21.954]]}, "structure_relaxed_in_r2scan": {"lattice_angstrom": [[4.247, 4.248, 0.0], [-8.495, 8.496, 0.0], [1.074, 0.667, 41.26]], "species": ["Sc", "Sc", "Pt", "Pt", "Sc", "Pt", "Pt", "Pt", "Pt", "Pt", "Pt", "Pt", "Sc", "Pt", "Sc", "Sc", "P", "P", "P", "P", "Pt", "Pt", "P", "Pt", "In", "In", "In", "In", "As", "As", "As", "As", "In", "In", "In", "In", "P", "P", "P", "P", "In", "In", "In", "In", "As", "As", "As", "As", "In", "In", "In", "In", "P", "P", "P", "P", "In", "In", "In", "In", "As", "As", "As", "As", "In", "In", "In", "In", "P", "P", "P", "P", "In", "In", "In", "In", "As", "As", "As", "As", "In", "In", "In", "In", "P", "P", "P", "P", "In", "In", "In", "In", "As", "In", "Pt", "As", "As", "Pt", "Pt", "Pt", "Sc", "Sc", "Sc", "Pt", "Pt", "Pt", "Pt", "Pt", "Pt", "Pt", "Pt", "Pt", "Sc", "Sc", "Sc", "Pt", "Pt", "Pt", "Pt", "Pt", "Pt", "Sc", "Sc", "Sc", "Pt", "Pt", "Pt", "Pt", "Pt", "Pt", "Pt", "Pt", "Pt"], "cartesian_positions_angstrom": [[-2.398, 4.355, -18.035], [-5.214, 7.193, -17.984], [-3.076, 9.329, -17.997], [-0.292, 6.422, -17.969], [0.42, 1.549, -17.981], [2.516, 3.692, -17.912], [-5.464, 9.806, -16.699], [-2.732, 6.882, -16.626], [2.079, 6.042, -16.6], [-0.739, 8.864, -16.573], [-3.415, 11.884, -16.578], [0.068, 3.972, -16.44], [-3.321, 9.238, -15.272], [-2.437, 4.511, -15.236], [-0.307, 6.394, -15.117], [2.646, 3.486, -15.097], [-6.575, 8.918, -14.955], [-1.754, 2.484, -14.529], [-3.117, 6.674, -14.332], [-4.677, 4.833, -14.282], [0.395, 1.977, -14.1], [-5.547, 7.022, -14.003], [-3.706, 10.821, -13.326], [1.669, 5.615, -12.776], [-0.14, 3.785, -12.167], [-4.355, 8.654, -12.082], [0.015, 0.21, -12.025], [-0.048, 7.619, -12.029], [-2.198, 4.239, -10.585], [2.081, 4.285, -10.492], [-2.156, 8.378, -10.585], [-6.394, 8.529, -10.438], [-2.136, 6.344, -8.951], [-2.108, 10.543, -9.006], [2.127, 2.124, -8.92], [2.12, 6.413, -8.948], [0.0, 6.372, -7.501], [-4.247, 6.372, -7.501], [-4.247, 10.62, -7.501], [0.0, 2.124, -7.501], [0.0, 8.496, -6.048], [-4.247, 8.496, -6.048], [0.0, 0.0, -6.048], [0.0, 4.248, -6.048], [-2.124, 8.496, -4.501], [-6.371, 8.496, -4.501], [2.124, 4.248, -4.501], [-2.124, 4.248, -4.501], [-2.124, 6.372, -2.952], [-2.124, 10.62, -2.952], [2.124, 2.124, -2.952], [2.124, 6.372, -2.952], [0.0, 6.372, -1.5], [-4.247, 6.372, -1.5], [-4.247, 10.62, -1.5], [0.0, 2.124, -1.5], [0.0, 8.496, -0.047], [-4.247, 8.496, -0.047], [0.0, 0.0, -0.047], [0.0, 4.248, -0.047], [-2.124, 8.496, 1.5], [-6.371, 8.496, 1.5], [2.124, 4.248, 1.5], [-2.124, 4.248, 1.5], [-2.124, 6.372, 3.048], [-2.124, 10.62, 3.048], [2.124, 2.124, 3.048], [2.124, 6.372, 3.048], [0.0, 6.372, 4.501], [-4.247, 6.372, 4.501], [-4.247, 10.62, 4.501], [0.0, 2.124, 4.501], [0.0, 8.496, 5.954], [-4.247, 8.496, 5.954], [0.0, 0.0, 5.954], [0.0, 4.248, 5.954], [-2.124, 8.496, 7.501], [-6.371, 8.496, 7.501], [2.124, 4.248, 7.501], [-2.124, 4.248, 7.501], [-2.168, 6.367, 9.012], [-2.151, 10.635, 9.009], [2.061, 2.119, 9.138], [2.276, 6.351, 9.071], [0.042, 6.604, 10.281], [-4.289, 6.574, 10.45], [-4.218, 10.456, 10.526], [-0.006, 2.151, 10.738], [-4.246, 12.58, 11.849], [-0.444, 8.72, 11.731], [-3.8, 8.495, 12.158], [-0.332, 5.491, 12.473], [1.97, 4.36, 13.329], [-0.677, 2.693, 13.527], [-1.744, 7.547, 13.647], [-6.378, 8.635, 13.817], [-3.519, 5.705, 14.025], [1.623, 2.288, 14.9], [-4.19, 7.973, 14.931], [-1.378, 4.984, 14.958], [-2.125, 9.942, 15.065], [0.728, 7.032, 15.132], [3.788, 4.345, 15.202], [-0.993, 2.568, 16.37], [1.146, 4.665, 16.368], [-6.582, 8.246, 16.384], [-4.486, 10.373, 16.362], [-3.876, 5.31, 16.404], [-1.705, 7.528, 16.397], [-2.032, 10.003, 17.755], [0.786, 7.136, 17.779], [3.634, 4.333, 17.792], [1.498, 2.218, 17.787], [-1.306, 5.036, 17.796], [-4.137, 7.87, 17.821], [-1.683, 7.509, 19.161], [-4.502, 10.348, 19.152], [1.163, 4.675, 19.165], [-3.784, 5.39, 19.161], [-6.612, 8.235, 19.137], [-0.983, 2.552, 19.156], [-2.029, 9.993, 20.511], [3.637, 4.33, 20.542], [0.793, 7.152, 20.538], [-4.153, 7.87, 20.559], [1.506, 2.207, 20.543], [-1.323, 5.022, 20.532], [-3.788, 5.397, 21.952], [-6.633, 8.234, 21.92], [-0.951, 2.561, 21.927], [-1.688, 7.48, 21.926], [-4.524, 10.365, 21.9], [1.144, 4.655, 21.948]]}}], "notes_on_the_results": {"notes": ["in cells 2, 3 and 4 the two interfaces together are rich in the semiconductor's anions, as the search could choose among a face's endings and add atoms; a real contact with fewer to draw on could have another barrier", "at electron barriers under 0.10 eV the Fermi level is inside r²SCAN's own conduction band, whose electrons may hold the barrier up", "in 1 of its 4 cells the two crystals have mixed, so the interface isn't abrupt: the barrier there is that of the mixed layer found, and not of the contact's own crystal and face, and the interface energy includes the heat of that reaction, as far as this thin cell and short search let it go", "the search could add or remove atoms at the chemical potentials given, as if from a reservoir, and the interface energy includes what that gained; had the two crystals been their only source, with pure elements left over or the alloy's proportions shifted, the same cells would give 0.97 J/m², or less if those elements reacted in turn", "along (001) this ordered alloy is a stack of pure planes, and the search tried only three of each face's four endings, so which parent compound's layer meets the contact, and a surplus of up to a plane, may come from that limit or from only a slight preference"]}, "run_times": ["structure search with the learned potential PET-MAD, 6 runs (66 to 210 atoms): 466 to 1,362 s each on 16 vCPUs (AMD EPYC).", "r²SCAN relaxation in our DFT code (210 atoms): 353 s on 60 vCPUs (AMD EPYC).", "r²SCAN single point in our DFT code (210 atoms): 1,239 s on 60 vCPUs (Intel Xeon).", "r²SCAN relaxation in our DFT code, 3 runs (66 to 133 atoms): 60 to 481 s each on 16 vCPUs (Intel Xeon).", "r²SCAN single point in our DFT code, 3 runs (66 to 133 atoms): 55 to 308 s each on 16 vCPUs (AMD EPYC, Intel Xeon)."]}